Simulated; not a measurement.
{"material": "amorphous SiO₂/largely crystalline HfO₂ with an oxide layer of 75% Sc and 25% Ti", "family": "dipole layers between amorphous silica and largely crystalline hafnia", "design": {"dopant": "Ti", "codopant": "Sc", "share": 75}, "added_cations_1e14_per_cm2": {"Sc": 5.44, "Ti": 1.81}, "method": "Learned potentials made this structure. NEP89 quenched the two films, and PET-MAD relaxed them, and then, with every mass set to 25 u, melted the middle of the stack at 5000 K, held it at 3200 K for 4.5 ps, cooled it to 1400 K in 9 ps and then to 100 K, and relaxed it. r²SCAN at 500 eV (PAW, Γ point, dipole correction) then relaxed it for up to 12 steps, towards 0.12 eV/Å. Atoms tagged 0 stayed where the potentials put them, and those tagged 2 moved as one body. The undoped stacks' and crystalline oxides' values were calculated beforehand in the DFT code, with the same PAW files. A threshold shift is the vacuum step of a blank, which is the same stack with a layer of HfO₂, less this stack's.", "check_against_measurements": "This method missed its check: for six elements, differences between mean shifts were 0.32 V off, where 0.25 was allowed and predicting no change gives 0.44. That supports a large change's direction, and not its size. The other quantities are unchecked. Measured with Sc alone, in other stacks: −0.05 V for a whole film of its oxide, with fixed charge taken out (Adachi et al., ECS Transactions 11(4), 157, 2007). Measured with Ti alone, in other stacks: about +0.25 V for 1 nm of its oxide (Maeng et al., Applied Physics Letters 96, 082905, 2010).", "limits": "There is no silicon channel, gate metal or fixed charge, and the layer was put at the interface by hand. The potentials have no explicit long-range electrostatics. PET-MAD's energies favour large dipoles more than r²SCAN's do, so it probably exaggerates differences between layers. The slab's free faces can set its gap. The melt's height is fixed by an assumed volume for each oxide, which the added thickness mostly repeats.", "note": "This is one small glass. Its step scatters from glass to glass by 0.6 to 1.2 V, depending on the layer, so only the mean of many is a prediction. A state's shares are as the DFT code divides it among the atoms, and another division would give other shares.", "zero_of_the_shifts": "The blank only adds HfO₂ to HfO₂, which should shift nothing, yet its vacuum step lies 0.26 ± 0.05 V from that of the stack with no layer, for an unknown cause. So the zero of these shifts is unsure by about that much, and those from the blank were mostly more negative than the measured ones. This layer's mean shift is negative from the blank and positive from the stack with no layer, so the calculation doesn't show which way it moves a threshold.", "threshold_shift_of_all_cells_V": {"mean": -0.134, "standard_error": 0.06, "cells": 128, "mean_from_the_stack_with_no_layer": 0.131}, "r2SCAN": {"vacuum_step_hafnia_less_silica_eV": -2.12, "slab_gap_eV": 3.252, "highest_filled_state_shares": {"O": 0.95, "Si": 0.0, "Hf": 0.05, "Sc": 0.0, "Ti": 0.0}, "lowest_empty_state_shares": {"O": 0.2, "Si": 0.0, "Hf": 0.05, "Sc": 0.02, "Ti": 0.73}, "threshold_shift_V": 0.445, "largest_force_left_eV_per_angstrom": 0.106, "dopants": {"Sc": {"effective_coordination_number": 4.8, "oxygen_bond_angstrom": 2.082, "share_of_its_oxygens_on_Si": 0.52, "share_of_its_oxygens_on_Hf": 0.48}, "Ti": {"effective_coordination_number": 4.29, "oxygen_bond_angstrom": 1.86, "share_of_its_oxygens_on_Si": 0.22, "share_of_its_oxygens_on_Hf": 0.56}}, "Si_O_Si_bridges": 40, "oxygens_on_one_Si": 16, "O_O_bonds": 0}, "structure_from_the_learned_potentials": {"cell_angstrom": [10.5, 10.5, 29.0], "elements": "O O O Si O O O Si Si Si O O O O Si O O O O O O O O O O Si Si O O O Si Si O Si O O Si O O O Si Si Si O Si O O Si O O O O O O O O Si O Si O O Si Si O Si O Si Si O Si O O O Hf O O Hf O O Hf O O O Hf O O Hf Hf Hf O O Hf Hf O O O Hf Hf O O O O O O O Hf O Hf Hf Hf O O O O O O O Hf O O Hf O O Hf O Hf O O O Hf Hf O Hf O O O O O O O O Hf Hf O Sc O Sc O Sc O Sc O Ti O O Sc Ti O O O O Sc O O O", "tags": "100111011010110110000010100110101110001000001010011100100010110000110111221221111112122221112211212222122111121212221111221121111111212112222121111111111111111111111", "positions_angstrom": [[7.177, 7.333, 11.543], [8.244, 7.063, 5.289], [1.873, 1.411, 7.108], [3.727, 5.66, 11.09], [3.686, 6.02, 12.639], [2.428, 6.184, 10.249], [1.326, 9.439, 7.378], [6.597, 6.031, 10.813], [0.076, 3.088, 9.505], [7.905, 9.722, 8.585], [10.237, 6.346, 13.197], [9.821, 8.393, 6.568], [6.817, 9.551, 12.771], [9.455, 1.037, 13.028], [4.308, 3.884, 6.498], [0.232, 8.936, 14.378], [6.796, 4.724, 11.739], [9.495, 9.501, 8.914], [7.973, 9.884, 5.374], [5.726, 4.216, 5.774], [7.394, 2.097, 5.642], [3.8, 10.243, 7.603], [2.509, 7.376, 17.399], [7.485, 3.846, 7.691], [7.387, 5.847, 9.429], [7.238, 3.66, 6.078], [0.405, 1.994, 6.858], [1.704, 3.352, 9.407], [5.06, 6.314, 10.442], [1.698, 5.361, 7.845], [6.745, 9.131, 14.426], [2.68, 9.256, 8.225], [3.82, 4.051, 10.719], [2.558, 9.856, 11.402], [6.328, 4.193, 14.287], [7.784, 0.582, 7.704], [1.443, 4.853, 6.314], [3.001, 4.612, 5.803], [5.065, 8.456, 17.745], [8.394, 4.509, 5.3], [8.338, 4.94, 8.549], [3.43, 1.327, 7.498], [1.965, 6.646, 8.784], [0.536, 7.417, 8.841], [7.672, 8.862, 11.513], [4.382, 4.26, 8.102], [9.568, 4.363, 9.447], [0.031, 8.687, 7.97], [7.431, 8.528, 7.546], [2.446, 9.699, 9.781], [5.653, 10.334, 14.84], [9.243, 8.819, 11.877], [0.649, 3.451, 6.221], [0.347, 5.81, 5.511], [7.265, 9.616, 10.094], [4.195, 2.248, 6.411], [9.213, 5.822, 5.826], [9.158, 5.789, 7.453], [7.045, 3.641, 12.919], [9.852, 1.128, 5.978], [4.076, 9.946, 11.95], [9.885, 2.442, 12.458], [8.248, 0.815, 6.15], [3.086, 7.684, 8.165], [8.273, 8.459, 6.131], [10.147, 2.132, 8.253], [2.029, 1.752, 13.181], [3.384, 3.449, 9.286], [3.798, 1.894, 8.97], [9.466, 2.319, 17.28], [1.754, 8.587, 12.049], [3.617, 2.134, 13.431], [9.157, 1.019, 21.435], [5.233, 9.856, 22.136], [8.129, 8.192, 17.823], [3.959, 2.713, 23.333], [5.432, 6.176, 21.823], [1.323, 2.418, 20.199], [9.566, 7.839, 21.107], [2.38, 4.101, 19.799], [3.156, 9.387, 19.764], [0.229, 5.326, 16.3], [8.313, 5.813, 15.555], [2.853, 7.739, 23.079], [7.109, 5.859, 17.969], [1.065, 4.389, 21.64], [5.326, 2.643, 21.793], [7.787, 0.976, 22.971], [0.395, 6.385, 21.623], [8.768, 3.6, 13.037], [8.709, 0.984, 17.962], [9.679, 9.592, 18.096], [2.613, 4.392, 22.942], [3.414, 9.694, 23.528], [8.896, 3.784, 21.109], [7.241, 6.726, 20.751], [10.494, 2.587, 21.9], [2.406, 0.639, 19.554], [6.032, 8.124, 22.625], [6.881, 5.964, 23.32], [3.819, 4.296, 21.297], [6.347, 4.362, 21.416], [4.234, 5.591, 15.44], [8.747, 9.497, 22.933], [1.158, 8.334, 22.17], [1.514, 8.619, 15.977], [8.64, 3.549, 17.932], [7.158, 0.579, 19.452], [7.856, 4.551, 19.449], [8.008, 7.598, 22.494], [4.982, 6.458, 19.643], [9.155, 2.646, 23.452], [0.038, 7.915, 17.298], [1.482, 2.722, 23.505], [1.583, 6.147, 23.384], [1.137, 0.73, 21.964], [8.618, 9.768, 19.832], [9.22, 6.378, 17.368], [9.448, 2.196, 15.675], [2.726, 0.186, 17.557], [10.244, 9.826, 21.371], [3.886, 7.766, 21.421], [3.364, 9.098, 15.311], [2.269, 5.508, 16.357], [6.17, 0.033, 23.711], [6.521, 7.733, 18.997], [8.132, 9.5, 15.115], [3.629, 2.412, 19.061], [5.581, 3.78, 16.825], [3.288, 7.483, 19.263], [1.884, 1.696, 16.358], [6.011, 7.685, 14.707], [7.919, 4.29, 22.818], [6.068, 9.414, 20.132], [6.45, 0.915, 21.406], [1.92, 6.226, 20.164], [2.883, 4.82, 18.104], [6.68, 2.728, 23.301], [9.311, 6.022, 22.83], [3.836, 0.917, 21.457], [4.038, 6.004, 23.342], [4.55, 10.054, 16.62], [2.712, 1.112, 23.104], [2.396, 3.564, 15.609], [3.891, 7.199, 14.2], [5.862, 0.674, 17.887], [6.343, 5.597, 15.881], [0.566, 2.39, 17.686], [9.676, 0.264, 14.796], [6.459, 2.188, 12.609], [9.774, 4.993, 14.497], [1.876, 0.784, 11.885], [5.141, 2.462, 17.942], [0.608, 10.123, 19.488], [0.872, 2.953, 13.029], [4.367, 3.423, 15.044], [0.141, 8.052, 12.797], [9.492, 5.681, 19.233], [10.079, 2.385, 10.865], [4.103, 1.738, 16.281], [1.988, 6.943, 14.877], [5.209, 0.705, 12.936], [6.418, 2.654, 19.444], [1.516, 0.981, 14.535], [0.359, 10.386, 16.554]]}, "structure_after_r2SCAN": {"cell_angstrom": [10.5, 10.5, 29.0], "elements": "O O O Si O O O Si Si Si O O O O Si O O O O O O O O O O Si Si O O O Si Si O Si O O Si O O O Si Si Si O Si O O Si O O O O O O O O Si O Si O O Si Si O Si O Si Si O Si O O O Hf O O Hf O O Hf O O O Hf O O Hf Hf Hf O O Hf Hf O O O Hf Hf O O O O O O O Hf O Hf Hf Hf O O O O O O O Hf O O Hf O O Hf O Hf O O O Hf Hf O Hf O O O O O O O O Hf Hf O Sc O Sc O Sc O Sc O Ti O O Sc Ti O O O O Sc O O O", "tags": "100111011010110110000010100110101110001000001010011100100010110000110111221221111112122221112211212222122111121212221111221121111111212112222121111111111111111111111", "positions_angstrom": [[7.098, 7.331, 11.543], [8.244, 7.063, 5.289], [1.873, 1.411, 7.108], [3.738, 5.655, 11.04], [3.748, 6.0, 12.587], [2.412, 6.17, 10.247], [1.326, 9.439, 7.378], [6.567, 6.045, 10.747], [0.084, 3.1, 9.479], [7.905, 9.722, 8.585], [10.265, 6.283, 13.108], [9.821, 8.393, 6.568], [6.855, 9.573, 12.735], [9.419, 1.007, 12.912], [4.308, 3.884, 6.498], [0.187, 8.927, 14.269], [6.763, 4.709, 11.629], [9.495, 9.501, 8.914], [7.973, 9.884, 5.374], [5.726, 4.216, 5.774], [7.394, 2.097, 5.642], [3.8, 10.243, 7.603], [2.494, 7.389, 17.24], [7.485, 3.846, 7.691], [7.408, 5.901, 9.395], [7.238, 3.66, 6.078], [0.405, 1.994, 6.858], [1.708, 3.364, 9.39], [5.038, 6.319, 10.338], [1.698, 5.361, 7.845], [6.767, 9.171, 14.38], [2.68, 9.256, 8.225], [3.826, 4.044, 10.704], [2.563, 9.828, 11.376], [6.319, 4.162, 14.165], [7.784, 0.582, 7.704], [1.443, 4.853, 6.314], [3.001, 4.612, 5.803], [5.043, 8.456, 17.604], [8.394, 4.509, 5.3], [8.338, 4.94, 8.549], [3.43, 1.327, 7.498], [1.965, 6.646, 8.784], [0.536, 7.417, 8.841], [7.662, 8.838, 11.48], [4.382, 4.26, 8.102], [9.566, 4.368, 9.452], [0.031, 8.687, 7.97], [7.431, 8.528, 7.546], [2.445, 9.704, 9.765], [5.668, 10.373, 14.761], [9.236, 8.748, 11.809], [0.649, 3.451, 6.221], [0.347, 5.81, 5.511], [7.25, 9.606, 10.081], [4.195, 2.248, 6.411], [9.213, 5.822, 5.826], [9.158, 5.789, 7.453], [7.027, 3.621, 12.794], [9.852, 1.128, 5.978], [4.077, 9.882, 11.94], [9.867, 2.419, 12.38], [8.248, 0.815, 6.15], [3.086, 7.684, 8.165], [8.273, 8.459, 6.131], [10.147, 2.132, 8.253], [2.035, 1.752, 13.084], [3.386, 3.447, 9.271], [3.798, 1.894, 8.97], [9.464, 2.364, 17.121], [1.766, 8.557, 12.008], [3.622, 2.13, 13.321], [9.143, 1.02, 21.246], [5.219, 9.856, 21.946], [8.127, 8.181, 17.654], [3.945, 2.714, 23.144], [5.418, 6.177, 21.634], [1.304, 2.416, 20.032], [9.553, 7.847, 20.921], [2.355, 4.105, 19.61], [3.134, 9.385, 19.589], [0.244, 5.342, 16.144], [8.316, 5.79, 15.404], [2.838, 7.739, 22.89], [7.103, 5.871, 17.797], [1.051, 4.39, 21.451], [5.312, 2.644, 21.604], [7.772, 0.977, 22.782], [0.381, 6.386, 21.434], [8.74, 3.573, 12.924], [8.72, 1.023, 17.803], [9.657, 9.604, 17.908], [2.598, 4.392, 22.753], [3.399, 9.694, 23.339], [8.881, 3.786, 20.923], [7.24, 6.716, 20.56], [10.48, 2.588, 21.711], [2.386, 0.636, 19.397], [6.018, 8.125, 22.436], [6.867, 5.964, 23.131], [3.805, 4.297, 21.108], [6.333, 4.362, 21.227], [4.249, 5.625, 15.314], [8.732, 9.498, 22.744], [1.144, 8.334, 21.981], [1.514, 8.645, 15.827], [8.612, 3.586, 17.746], [7.163, 0.606, 19.281], [7.828, 4.577, 19.28], [7.994, 7.598, 22.305], [4.993, 6.457, 19.472], [9.141, 2.647, 23.263], [0.037, 7.934, 17.13], [1.468, 2.722, 23.316], [1.569, 6.148, 23.195], [1.122, 0.731, 21.775], [8.588, 9.76, 19.643], [9.231, 6.387, 17.197], [9.473, 2.245, 15.513], [2.721, 0.213, 17.407], [10.23, 9.827, 21.182], [3.872, 7.767, 21.232], [3.374, 9.125, 15.179], [2.286, 5.538, 16.184], [6.156, 0.034, 23.522], [6.525, 7.753, 18.827], [8.138, 9.547, 15.099], [3.61, 2.423, 18.894], [5.566, 3.812, 16.694], [3.301, 7.485, 19.086], [1.884, 1.741, 16.225], [6.029, 7.731, 14.638], [7.905, 4.29, 22.629], [6.057, 9.424, 19.957], [6.436, 0.915, 21.217], [1.924, 6.227, 19.992], [2.882, 4.83, 17.928], [6.666, 2.729, 23.112], [9.297, 6.023, 22.641], [3.822, 0.917, 21.268], [4.024, 6.005, 23.153], [4.53, 10.074, 16.503], [2.698, 1.113, 22.914], [2.399, 3.59, 15.436], [3.92, 7.26, 14.083], [5.86, 0.686, 17.735], [6.353, 5.598, 15.757], [0.562, 2.448, 17.534], [9.688, 0.271, 14.674], [6.458, 2.166, 12.468], [9.775, 4.915, 14.391], [1.883, 0.764, 11.813], [5.125, 2.476, 17.779], [0.584, 10.127, 19.308], [0.853, 2.932, 12.955], [4.369, 3.452, 14.893], [0.145, 7.989, 12.719], [9.492, 5.68, 19.061], [10.086, 2.354, 10.805], [4.107, 1.769, 16.148], [2.006, 6.984, 14.72], [5.222, 0.688, 12.848], [6.413, 2.671, 19.28], [1.531, 0.969, 14.432], [0.368, 10.421, 16.421]]}, "run_times": ["melt and quench of 2 cells with the learned potential PET-MAD, 64 runs (165 atoms): 2,443 to 5,454 s each on 4 vCPUs (AMD EPYC, Intel Xeon).", "r²SCAN relaxation, 128 runs (165 atoms): 82 to 1,142 s each on 16 vCPUs (AMD EPYC, Intel Xeon).", "HSE06 single point, 4 runs (165 atoms): 401 to 666 s each on 16 vCPUs (AMD EPYC)."]}